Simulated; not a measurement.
{"formula": "CuH", "space_group": "P6_3mc", "property": "the elastic constants, and the bulk, shear and Young's moduli, in a hybrid", "method": {"name": "small strains in a hybrid, starting from the crystal as relaxed in r²SCANh", "program": "dft", "run_in": "r²SCANh", "as_run": ["The DFT code strained the relaxed crystal in r²SCANh. Its stresses are corrected for a coarse k-mesh by runs of r²SCAN."], "in_general": "The crystal is strained slightly along each independent direction, in the hybrid that relaxed it and its own magnetic order. Each cell's atoms are relaxed on a coarse k-mesh, and r²SCAN's change of stress on a fine one corrects for that, except in a magnetic or correlated insulator, or where a strain nearly closes r²SCAN's gap. The moduli are Hill's means at 0 K. The DFT code relaxes the crystal and each strained cell's atoms, and gives the stresses. Our own scripts combine them and fit the constants."}, "notes": ["The DFT code strained the relaxed crystal in r²SCANh. Its stresses are corrected for a coarse k-mesh by runs of r²SCAN."], "values": {"bulk_modulus_in_GPa": 115, "shear_modulus_in_GPa": 38, "Young's_modulus_in_GPa": 104}, "structure": {"cell": {"a": 2.837, "c": 4.542}, "sites": [["Cu", "2b", "1/3", "2/3", 0], ["H", "2b", "1/3", "2/3", 0.3807]], "relaxed_in": "r²SCANh", "starting_structure": "a measured one from the Crystallography Open Database"}, "notes_on_the_results": {"notes": ["Elastic constants in GPa (atoms relaxed under strains of about 1%, x along a and y in the plane of a and b): C₁₁ = 165, C₁₂ = 90.2, C₁₃ = 88.6, C₃₃ = 166, C₄₄ = 39.2.", "A polycrystal, by Hill's mean: bulk modulus 115 GPa, shear modulus 38.4 GPa, Young's modulus 104 GPa, Poisson's ratio 0.35.", "Held at the hybrid's lattice and not its own, and with its atoms relaxed, r²SCAN gives a bulk modulus of 116 GPa and a shear modulus of 36.3 GPa."]}, "run_times": {"this_calculation": ["r²SCAN relaxation in a fixed cell for the elastic constants, 3 runs (4 atoms, 2,025 k-points): from 7 s (1 step) to 9 s (3 steps) on 4 vCPUs (AMD EPYC), summing to 25 s.", "r²SCAN relaxation in a fixed cell for the elastic constants, 2 runs (4 atoms, 2,025 k-points, 3 steps): 6 s each on 16 vCPUs (AMD EPYC).", "r²SCANh relaxation in a fixed cell for the elastic constants, 4 runs (4 atoms, 320 k-points, 3 steps): 7 to 13 s each on 16 vCPUs, summing to 39 s.", "r²SCAN single point for the elastic constants, 8 runs (4 atoms): from 3 s (320 k-points) to 9 s (2,025 k-points) on 4 vCPUs (AMD EPYC), summing to 40 s.", "Together these used 18 vCPU-minutes."]}}